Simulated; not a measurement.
{"formula": "In2S", "space_group": "P31m", "property": "band gap", "method": {"name": "HSE06, without phonons or spin–orbit coupling, but for the values that name the coupling", "program": "dft", "known_error": "In our tests HSE06 closed several narrow gaps, of up to 0.3 eV, and an optical one of 0.75 eV. A zero can also be false where the real crystal has a lower symmetry."}, "notes": ["The calculation keeps the crystal's symmetry, so it could miss a gap that needs orbitals or charges to order, or atoms to pair.", "The change that spin–orbit coupling makes to the gap is from HSE06 made self-consistent with it."], "structure": {"cell": {"a": 6.62, "c": 5.867}, "sites": [["In", "3c", 0.2916, 0, 0], ["In", "3c", 0.6303, 0, 0.4122], ["S", "1a", 0, 0, 0.5993], ["S", "2b", "1/3", "2/3", 0.7488]], "relaxed_in": "r²SCAN+rVV10", "starting_structure": "a guess, made by putting other elements into another crystal's structure, and relaxing or resizing it with learned potentials"}, "values": {"band_gap_eV": 0.0, "band_gap_with_spin_orbit_eV": 0.0}, "ground_state": {"method": "r²SCAN+rVV10", "program": "dft", "energy_above_hull_meV_per_atom": 79, "band_gap_eV": 0.0, "magnetic_order": "none"}, "notes_on_the_results": {"notes": ["The valence and conduction bands overlap, by at least 0.34 eV.", "With the coupling, the valence and conduction bands overlap, by at least 0.36 eV.", "The remaining notes are on the crystal's structure and ground state.", "The crystal's relaxation began in space group P3 with 9 atoms in the primitive cell, and ended within 0.03 Å of the higher symmetry of space group P31m."]}, "run_times": {"this_property": ["HSE06 single point with band energies (9 atoms, 80 k-points, bands at 8 k-points): 2.0 min on 16 vCPUs (AMD EPYC).", "r²SCAN+SOC single point with band energies (9 atoms, 150 k-points, with a search for the band edges over many further k-points): 30 s on 16 vCPUs (AMD EPYC).", "HSE06+SOC single point with band energies (9 atoms, 80 k-points, bands at 2 k-points): 3.9 min on 32 vCPUs (AMD EPYC).", "r²SCAN single point (9 atoms, 4×4×4 k-mesh): 6 s on 4 vCPUs (AMD EPYC).", "r²SCAN single point (9 atoms, 486 k-points): 9 s on 16 vCPUs (AMD EPYC).", "r²SCAN single point with band energies, 3 runs (9 atoms, 243 k-points): from 9 s (bands at 79 k-points) to 30 s (bands at 710 k-points) on 16 vCPUs (AMD EPYC), summing to 57 s.", "r²SCAN single point with band energies (9 atoms, 243 k-points, bands at 38 k-points): 13 s on 4 vCPUs (AMD EPYC).", "Together these used 3.0 vCPU-hours."]}}